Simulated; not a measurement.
{"formula": "Sr2Cu(OH)6", "space_group": "P2_1/c", "property": "lattice thermal conductivity", "of": {"temperature_K": 300}, "method": {"name": "the phonons' Boltzmann equation with three-phonon, four-phonon and isotope scattering but none by spins, and wave-like tunnelling between branches, on forces from r²SCAN", "program": "The DFT code, phono3py 4.13 and FourPhonon 1.3, with our own scripts for the force constants", "known_error": "In our tests near 300 K, some in PBEsol, crystals that were too anharmonic for this method or had imaginary modes came out at 0.3 to 4 times the measured value."}, "notes": ["The forces are those of the antiferromagnetic state that was calculated, at 0 K. Heat that the spins carry is left out, and so is their scattering of phonons. That scattering would lower the lattice's part, above all where the spins are disordered. In our test at 300 K, MnF₂, MnO and MnTe, and NiO and Fe₂O₃ with a U, came out at 0.7 to 1.4 times their measured conductivities, but Cr₂O₃ at 3.4 times.", "Wavevectors q are in the reciprocal axes of the conventional cell.", "The remaining notes are on the crystal's structure and ground state.", "r²SCAN can choose the wrong magnetic order, or give one to a crystal that really has none."], "caution": "Some of these results are doubtful; see the notes after them.", "values": {"conductivity_W_per_m_K": null}, "structure": {"cell": {"a": 5.749, "b": 6.198, "c": 9.673, "beta": 124.34}, "sites": [["Sr", "4e", 0.2888, 0.076, 0.7486], ["Cu", "2a", 0, 0, 0], ["O", "4e", 0.1268, 0.0327, 0.2347], ["O", "4e", 0.1985, 0.7245, 0.0463], ["O", "4e", 0.4434, 0.2374, 0.0648], ["H", "4e", 0.2707, 0.5777, 0.7998], ["H", "4e", 0.2864, 0.7258, -0.0156], ["H", "4e", 0.3174, 0.1651, 0.4748]], "relaxed_in": "r²SCAN", "starting_structure": "a measured one from the Crystallography Open Database"}, "ground_state": {"method": "r²SCAN", "program": "dft", "energy_above_hull_meV_per_atom": 0, "magnetic_order": "antiferromagnetic", "kind_of_order_is_decided_in_this_method": false}, "notes_on_the_results": {"notes": ["The conductivity isn't settled, since the calculation gives its phonons a mean width of 8.8% of their frequencies, which is too wide for the method, whose limit is 8%. That width may be the method's error, since the crystal has stiff bonds, with phonons up to 3697 cm⁻¹, and where such bonds swing, as in a molecular ion, this method can overstate four-phonon scattering. Without four-phonon scattering, whose calculated rates are unsure once they are so high, the mean width would be 2.8%. The fitted force constants give no imaginary phonon.", "The solution itself came to 2.24 W/(m K), as a mean over directions. That and the figures below may be far off, and count as no values. In our tests, crystals that were too anharmonic mostly came out at 0.4 to 0.9 times their measured conductivities, but CuI at 4 times. The force constants were fitted to the forces in 70 randomly displaced supercells, with Born charges found by perturbation theory with PBEsol+U, on the crystal as relaxed in that, with a U of 7 eV on Cu.", "By direction, the solution came to 1.89 W/(m K) along a, 2.71 along b and 2.11 along c.", "The heat capacity is 2.64 MJ/(m³ K). In displacements as large as classical thermal motion's, the cubic forces are 21% of the harmonic ones. The strongest bonds set that figure, which says little of a loosely held atom. Over all the modes, most of which carry little heat, the phonons' widths are on average 8.8% of their frequencies, and would be 2.8% without four-phonon scattering. Four-phonon collisions make 18% of the scattering of those that carry the heat.", "Half of the heat is carried by phonons below 48 cm⁻¹, and nine tenths below 118, in a spectrum that reaches 3697 and whose widest gap runs from 1118 to 3366. Half is carried by free paths of over 18 nm, in modes that hold 0.57% of the heat capacity. Half is carried by phonons that are faster than 2.8 km/s, and half by those that live longer than 5.0 ps. These medians follow whichever modes still carry the heat, so more scattering can raise them.", "By frequency, 24% of the heat is carried below 40 cm⁻¹, and from there, in steps of 20 cm⁻¹, the shares are 35, 23, 7, 2, 2, 2, 1 and 1%, with 5% above 200. By branch, counted from the lowest at each wavevector, the first 6 carry 29, 24, 30, 4, 1 and 1%, and the other 84 together 12%.", "These are the 8 modes with the largest shares of the heat on this mesh of 147 wavevectors, each with its number of equivalent wavevectors, its frequency, speed and lifetime, and their joint share: branch 3 at q = (0, 1/7, 0), ×2, 41 cm⁻¹, 5.1 km/s, 29 ps, 11.6%; branch 1 at q = (0, 1/7, 0), ×2, 22 cm⁻¹, 2.9 km/s, 33 ps, 4.2%; branch 3 at q = (1/7, 1/7, 0), ×4, 63 cm⁻¹, 4.6 km/s, 4.5 ps, 3.5%; branch 3 at q = (1/7, 1/7, −1/3), ×4, 72 cm⁻¹, 4.4 km/s, 4.0 ps, 3.2%; branch 3 at q = (1/7, 0, 0), ×2, 45 cm⁻¹, 4.3 km/s, 7.0 ps, 2.9%; branch 3 at q = (1/7, 0, −1/3), ×2, 60 cm⁻¹, 4.8 km/s, 4.3 ps, 2.6%; branch 1 at q = (1/7, 1/7, −1/3), ×4, 38 cm⁻¹, 2.5 km/s, 9.6 ps, 2.6%; branch 2 at q = (1/7, 1/7, 0), ×4, 37 cm⁻¹, 3.0 km/s, 8.1 ps, 2.6%. The modes nearest Γ also stand for the longer waves that the mesh misses, so their shares, and those of the lowest frequencies, depend on the mesh. The four-phonon rates are sampled at random, so the lifetime and share of a mode that is scattered mostly that way can be far off.", "It would be 19% higher without four-phonon scattering, the same with one isotope of each element, and the same by relaxation times. Tunnelling between modes gives 26% of it, or 0.59 W/(m K), which is left out of the shares of the heat above. Our own correction for the longest sound waves, which phono3py's mesh samples poorly, gives 14% of the conductivity. In grains of 100 nm, whose walls scatter every phonon, it is 1.88 W/(m K), or 84% as much. That includes 0.59 W/(m K) of tunnelling, which was calculated again with the walls' scattering added to the modes' widths. Of the heat in those grains, tunnelling aside, half is carried below 58 cm⁻¹ and nine tenths below 144, and the lowest three branches carry 78%. With tunnelling, the conductivity within such a grain is 1.66 W/(m K) along a, 2.07 along b and 1.87 along c. Tunnelling isn't calculated again for the mean values without four-phonon scattering and with one isotope of each element, but is held at 0.59 W/(m K).", "By the fitted force constants, the lowest optical mode at Γ is 93 cm⁻¹, moving the atoms mostly along b, with 40% of its kinetic energy on Cu, 35% on Sr and 23% on O; and the lowest mode of the waves that double the cell, at q = (0, 0, 1/2), is 58 cm⁻¹, moving the atoms mostly along a, with 56% of its kinetic energy on Sr, 25% on O and 18% on Cu. A mode can be low because its atoms are heavy, so these shares needn't show which atom is held most loosely.", "At 300 K its phonons are strongly damped. Heat then also shifts their frequencies, which is left out, and can change the value by a third or more. The widths and the four-phonon share may be too high, and the conductivity too low, since the crystal has stiff bonds, with phonons up to 3697 cm⁻¹, and where such bonds swing, as in a molecular ion, this method can overstate four-phonon scattering. Hydrogen's zero-point motion is large, and its effect on the force constants is left out. In our test, r²SCAN gave LiH 1.5 times its measured conductivity, and NaH 3 times a pressed pellet's.", "A separate calculation of its harmonic spectrum, by frozen waves, found no imaginary mode at its own wavevectors.", "The remaining notes are on the crystal's structure and ground state.", "The magnetic order is undecided, since the lowest states are too close to rank with confidence.", "The gap depends on the order: in r²SCAN and on the same k-points, another state, with a net moment of 1.0 μB per formula unit, has a gap that is 0.14 eV narrower.", "Without a U, the gap in r²SCAN of a compound with moments on an open d shell can be several times too narrow."]}, "run_times": {"this_property": ["Drawing of randomly displaced supercells: 4 s on 4 vCPUs (AMD EPYC).", "r²SCAN single point, 74 runs (spin-polarised): from 14 s (90 atoms, 2×2×2 k-mesh) to 74 s (150 atoms, 12 k-points) on 16 vCPUs, summing to 44 min.", "PBEsol+U single point, 2 runs (30 atoms, 36 k-points, spin-polarised): 14 to 19 s each on 4 vCPUs (Intel Xeon 6975P-C).", "PBEsol+U single point (30 atoms, 140 k-points, spin-polarised): 21 s on 16 vCPUs (Intel Xeon).", "PBEsol+U search for the lowest filling of the orbitals (30 atoms, 12 k-points, spin-polarised, light settings): 15 s on 4 vCPUs (Intel Xeon 6975P-C).", "PBEsol+U relaxation (30 atoms, 36 k-points, spin-polarised, 6 steps): 1.8 min on 4 vCPUs (AMD EPYC 7R43).", "PBEsol+U single point with band energies (30 atoms, 140 k-points, bands at 147 k-points, spin-polarised): 24 s on 16 vCPUs (AMD EPYC).", "PBEsol+U single point with band energies, 2 runs (30 atoms, 140 k-points, spin-polarised): 55 s (bands at 97 k-points) and 1.9 min (bands at 30 k-points) on 4 vCPUs (Intel Xeon).", "PBEsol+U DFPT permittivity and Born charges with their ground state (30 atoms, 60 k-points, further k-points of its own for the field's response, spin-polarised): 73 s on 16 vCPUs (AMD EPYC).", "phono3py and FourPhonon, phonon Boltzmann transport with three-phonon scattering and randomly sampled four-phonon processes, after a fit of force constants to given forces (30 atoms, 147 three-phonon q-points): 11 min on 16 vCPUs (Intel Xeon).", "Together these used 15 vCPU-hours."]}}